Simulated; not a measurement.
{"formula": "TlBiS2", "space_group": "R-3m", "property": "relaxed structure and ground state", "method": {"name": "HSEsol", "program": "dft", "in_general": "The crystal is relaxed with density functional theory in a plane-wave PAW code, using HSEsol, a hybrid of PBEsol with a quarter of exact exchange at short range, with spin. DFT starts from a learned potential's guess (PET-MAD or PET-OMat) where that lies near the starting structure, and from the starting structure too where the guess goes far. A few collinear magnetic orders are tried wherever a moment survives, and the relaxation keeps the starting symmetry unless such an order lowers it. All this is at 0 K, for perfectly ordered crystals, without zero-point energy, spin–orbit coupling, a Hubbard U or long-range dispersion forces. Here r²SCAN relaxes each crystal first and searches its magnetic orders. HSEsol then relaxes it again on a coarser k-mesh, and its energy is corrected to the usual mesh by the change that r²SCAN shows between the two. In HSE06, where we tested it, that leaves an error of about 2 meV per atom in an insulator, and up to 20 in a metal. Where both functionals give a crystal no moments and a gap of over 0.15 eV, and r²SCAN shows that the coarser mesh displaces its structure, that is corrected in the same way.", "caveats": ["Spin–orbit coupling, which is left out, may narrow or close this gap. In our tests on 266 insulators with bismuth, pooled over methods from PBE and r²SCAN to hybrids and G₀W₀, it took 0.45 eV off the gap in the median, and up to 1.7.", "HSEsol keeps HSE06's screening length, which HSE06's authors chose partly by its agreement with 13 solids' measured band gaps, and this crystal may have been among them."]}, "values": {"volume_Å3_per_atom": 26.23, "density_g_per_cm3": 7.56, "formation_energy_eV_per_atom": -0.416, "band_gap_eV": 0.7, "least_direct_gap_eV": 0.7, "magnetic_order": "none"}, "structure": {"cell": {"a": 4.073, "c": 21.909}, "sites": [["Tl", "3a", 0, 0, 0], ["Bi", "3b", 0, 0, 0.5], ["S", "6c", 0, 0, 0.2373]], "relaxed_in": "HSEsol", "starting_structure": "a measured one from the Crystallography Open Database", "before_relaxation": {"space_group": "R-3m", "cell": {"a": 4.104, "c": 21.872}, "sites": [["Tl", "3a", 0, 0, 0], ["Bi", "3b", 0, 0, 0.5], ["S", "6c", 0, 0, 0.2376]]}}, "measured": ["Measured at 295 K: a = 4.104 Å and c = 21.872 Å (Teske and Bensch, Acta Crystallographica E, 2006; COD 2209681). The relaxed volume is 1.3% smaller. In the measured cell, the relaxed fractional coordinates put every atom within 0.01 Å of its measured place."], "notes_on_the_results": {"notes": ["Relaxed TlBiS₂: space group R-3m, 4 atoms in the primitive cell, 26.23 Å³ per atom, 7.56 g/cm³", "Neighbours: Tl has 6 S at 3.15 Å [TlS₆ octahedron, angles 80 to 100°]. Bi has 6 S at 2.82 Å [BiS₆ octahedron]. S has 3 Bi at 2.82 Å and 3 Tl at 3.15 Å.", "Formation energy: −0.416 eV per atom, from hcp Tl (space group P6_3/mmc), rhombohedral Bi (space group R-3m) and orthorhombic S₈ (space group Fddd).", "Magnetism: no moments.", "r²SCAN had relaxed the crystal to 27.32 Å³ per atom.", "Band gap (HSEsol): 0.70 eV, direct, at Γ. Spin–orbit coupling, which is left out, may narrow or close this gap. In our tests on 266 insulators with bismuth, pooled over methods from PBE and r²SCAN to hybrids and G₀W₀, it took 0.45 eV off the gap in the median, and up to 1.7. On this structure r²SCAN's gap is 0.60 eV, and direct."]}, "run_times": {"this_calculation": ["r²SCAN single point, 3 runs (4 atoms): from 3 s (392 k-points) to 4 s (100 k-points, spin-polarised) on 4 vCPUs, summing to 10 s.", "r²SCAN relaxation, 2 runs (4 atoms): 5 s (196 k-points, 4 steps) and 8 s (392 k-points, 5 steps) on 4 vCPUs (Intel Xeon).", "HSEsol relaxation (4 atoms, 81 k-points, 6 steps): 76 s on 16 vCPUs (Intel Xeon).", "r²SCAN single point with band energies, 2 runs (4 atoms, 256 k-points): 3 s (bands at 14 k-points) and 5 s (bands at 150 k-points) on 4 vCPUs (AMD EPYC).", "HSEsol single point with band energies (4 atoms, 196 k-points, bands at 1 k-point): 19 s on 16 vCPUs (AMD EPYC).", "Together these used 27 vCPU-minutes."]}}